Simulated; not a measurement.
{"formula": "ScMnRhPd", "space_group": "F-43m", "property": "magnetocrystalline anisotropy and orbital moments", "method": {"name": "r²SCAN with spin–orbit coupling, by second variation with a local stand-in for r²SCAN's exchange–correlation kernel in the spins' response", "program": "dft", "known_error": "We haven't tested its orbital moments against measurements."}, "notes": ["Orbital moments are means over a site's atoms, within atomic spheres, in second variation, and positive where parallel to the atom's spin.", "The finest k-mesh has 729 points, with 48 empty bands and a smearing of 0.1 eV.", "The remaining notes are on the crystal's structure and ground state.", "r²SCAN can give a metal moments that are too large, or that the real one lacks, and can choose the wrong order."], "structure": {"cell": {"a": 6.317}, "sites": [["Sc", "4a", 0, 0, 0], ["Mn", "4b", 0.5, 0.5, 0.5], ["Rh", "4c", 0.25, 0.25, 0.25], ["Pd", "4d", 0.75, 0.75, 0.75]], "relaxed_in": "r²SCAN", "starting_structure": "a calculated one from the Alexandria database"}, "values": {"anisotropy_constant_MJ_per_m3": null, "spin_magnetisation_T": 0.84, "orbital_moments_μB": {"spins along a": {"Mn": 0.005, "Rh": 0.018, "Pd": 0.014}}}, "ground_state": {"method": "r²SCAN", "program": "dft", "energy_above_hull_meV_per_atom": 53, "magnetic_order": "ferromagnetic"}, "notes_on_the_results": {"notes": ["Spin–orbit coupling is added to the collinear state by second variation. In r²SCAN the spin moments within atomic spheres are Sc −0.06, Mn 4.13, Rh 0.34, Pd 0.15 μB.", "The crystal and its order are cubic, so to second order in the coupling no direction is favoured. The fourth-order constant that is left isn't calculated. In a metal it is usually some hundredths of a MJ/m³, but can be much more where an atom has a large orbital moment."]}, "run_times": {"this_property": ["r²SCAN single point with force-theorem magnetic anisotropy (4 atoms, 9×9×9 k-mesh, spin-polarised): 23 s on 4 vCPUs (AMD EPYC)."]}}